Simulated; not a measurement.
{"formula": "Ba2Y2O5", "space_group": "C2/m", "property": "surface energy and band edges", "of": {"face": "(0 1 0)", "termination": "Ba2Y2O5, with Ba2Y2O5 at 2.15 Å beneath it as cut"}, "method": {"name": "r²SCAN on a slab, with HSE06 for the band edges that are marked so", "program": "dft", "known_error": "In our tests on ten faces, ionisation energies were on average 0.4 eV off in HSE06 and 0.8 in r²SCAN, and up to 1.1 and 1.7 too low (MgO), and seven faces' affinities 0.3 and 0.4 eV off on average, and up to 0.9 and 1.2; the surface energy is untested."}, "notes": ["The band edges are the crystal's own, and leave out the face's states in the gap.", "The cut breaks 11.0 Ba–O (2.73 Å) and 5.5 Y–O (2.26 Å) bonds per nm², for the two new faces together.", "The slab is bare and stoichiometric. A learned potential (PET-OMat) chose its cut and starting positions, from which r²SCAN relaxed it, with its middle held. A reconstruction may have been missed.", "The remaining notes are on the crystal's structure and ground state.", "The gap in r²SCAN is typically 20 to 30% too narrow, by our tests."], "caution": "Some of these results are doubtful; see the notes after them.", "structure": {"cell": {"a": 12.346, "b": 4.299, "c": 7.082, "beta": 123.71}, "sites": [["Ba", "4i", 0.3702, 0, 0.0214], ["Y", "4i", 0.1125, 0, 0.4132], ["O", "2a", 0, 0, 0], ["O", "4i", 0.1133, 0, 0.7265], ["O", "4i", 0.3442, 0, 0.6188]], "relaxed_in": "r²SCAN", "starting_structure": "a calculated one from the Alexandria database", "slab": {"atoms": 72, "thickness_A": 17.2, "surface_cell": {"a": 7.08, "b": 10.27, "gamma": 88.7}}}, "values": {"surface_energy_J_per_m2": 0.86, "ionisation_energy_eV": 3.74, "electron_affinity_eV": 0.4, "ionisation_energy_hse06_eV": 4.39, "electron_affinity_hse06_eV": 0.04, "gap_at_face_eV": 2.88, "filled_surface_states_above_valence_top_eV": 0.16, "empty_surface_states_below_conduction_bottom_eV": 0.31, "tensile_surface_stress_averaged_over_directions_N_per_m": 1.2, "outer_atoms_move_out_from_slab_middle_A": {"O": {"least": -0.24, "greatest": 0.01}, "Ba": 0.07, "Y": -0.18}}, "ground_state": {"method": "r²SCAN", "program": "dft", "energy_above_hull_meV_per_atom": 56, "magnetic_order": "none"}, "notes_on_the_results": {"notes": ["The lowest of the face's empty states lies only 0.71 eV under the vacuum level, and so may reach well outside the face.", "The remaining notes are on the crystal's structure and ground state.", "Another structure of this formula, one built by analogy in space group Pbam, lies 5 meV per atom below the crystal."]}, "run_times": {"this_property": ["The learned potential PET-OMat, first guess at the structure, which DFT may not use (9 atoms): 13 s on 4 vCPUs (AMD EPYC).", "The learned potential PET-OMat, screening and relaxations of candidate slabs, 3 runs (at most 128 atoms): from 25 s (1 face) to 4.2 min (15 faces) on 16 vCPUs, summing to 5.8 min.", "r²SCAN relaxation in a fixed cell (27 atoms, 12 k-points, cell with vacuum, 6 steps): 22 s on 4 vCPUs (AMD EPYC 9R45).", "r²SCAN single point, 3 runs: from 6 s (9 atoms, 75 k-points) to 42 s (18 atoms, 50 k-points) on 4 vCPUs (Intel Xeon), summing to 84 s.", "r²SCAN relaxation in a fixed cell, 4 runs (cell with vacuum): from 19 s (45 atoms, 6 k-points, 5 steps) to 76 s (72 atoms, 8 k-points, 7 steps) on 16 vCPUs (AMD EPYC), summing to 2.5 min.", "r²SCAN relaxation in a fixed cell (54 atoms, 8 k-points, cell with vacuum, 9 steps): 3.5 min on 4 vCPUs (Intel Xeon Platinum 8124M).", "r²SCAN single point, 4 runs (cell with vacuum): from 12 s (45 atoms, 6 k-points) to 28 s (72 atoms, 10 k-points) on 16 vCPUs (AMD EPYC), summing to 76 s.", "r²SCAN single point, 5 runs: from 7 s (9 atoms, 72 k-points) to 81 s (54 atoms, 10 k-points, cell with vacuum) on 4 vCPUs, summing to 3.0 min.", "r²SCAN single point with band energies, 3 runs (cell with vacuum): from 33 s (36 atoms, 15 k-points, bands at 26 k-points) to 77 s (72 atoms, 10 k-points, bands at 21 k-points) on 16 vCPUs (AMD EPYC), summing to 2.8 min.", "r²SCAN single point with band energies, 2 runs (9 atoms, bands at 1 k-point): 7 s (36 k-points) and 8 s (45 k-points) on 4 vCPUs (AMD EPYC).", "HSE06 single point with band energies (9 atoms, 36 k-points, bands at 3 k-points): 7 s on 16 vCPUs (AMD EPYC 9R45).", "HSE06 single point, 3 runs (cell with vacuum): from 22 s (27 atoms, 6 k-points) to 62 s (45 atoms, 4 k-points) on 16 vCPUs (AMD EPYC), summing to 2.1 min.", "Together these used 4.5 vCPU-hours.", "These runs were for 3 cuts of its faces together."]}}